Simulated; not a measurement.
{"material": "amorphous Al₀.₉Mg₀.₁O₁.₂₄N₀.₁₄ on GaN", "family": "amorphous insulators on GaN and silicon carbide", "design": {"channel": "GaN", "host": "Al", "guest": "Mg", "share": 0.1, "nitrogen": 0.1}, "what": "one periodic stack of amorphous Al₀.₉Mg₀.₁O₁.₂₄N₀.₁₄ and GaN(0001), with two interfaces", "formula": "Al51Ga120Mg6H18N129O78", "method": "Quenched from the melt with the learned potential PET-MAD, and partly relaxed in r²SCAN with the channel's inner planes held. The barriers use this stack's line-up, HSE06 edges for the channel, and dielectric-dependent PBE0 edges for the vibrating glass. The channel is two mirrored halves, whose backs are capped with hydrogen and face each other across a gap.", "check_against_measurements": {"summary": "Barriers for holes were compared with 18 photoemission values from three groups, mostly of simple oxides on GaN. A change of insulator within one group's values was 0.63 eV off, against 1.03 eV for predicting no change, but among the metal oxides alone it was hardly better than predicting no change. Barriers for electrons failed the same check (1.6 eV off, no better than no change), and oxynitrides, the interface's own dipole and the other properties are unchecked.", "properties": {"barrier for holes": {"bar": "missed, with an error in a change of 0.63 eV, where 0.5 was allowed and predicting no change gives 1.03", "least_change_taken_as_resolved": "0.65 eV"}}, "failed": {"barrier for electrons": "an error in a change of 1.63 eV, against a bar of 0.50 and 1.60 for predicting no change"}}, "known_limit": "Against 12 measured cases on GaN and SiC, ten of this method's conduction edges were within about 0.8 eV, as often high as low. MgO's was about 3 eV too low, and that of an oxide of Al and Ti 1.5 eV too high. So a change in the barrier for electrons between insulators was no better than predicting none.", "caveats": ["By our own rule, a cell is partly crystallised if its cations' strongest Bragg peak is over half a perfect crystal's. Glassy ones have 0.15 to 0.4 of it, and some lie between.", "The hybrid's gaps of these glasses can miss those of real films by about 2 eV either way. Silica's is 9.9 eV against a measured 8.9 (Afanas'ev and Stesmans, 2000), and MgO's barriers on GaN are 2.3 eV for holes and 0.1 for electrons, against a measured 1.2 and 2.8 (Supardan and colleagues, 2019)."], "against_photoemission": "This very pair wasn't compared. In the check's Al₂O₃ on GaN, the insulator's conduction edge over the channel's valence edge is 0.13 eV above the median of 3 series of measurements (whose values span 0.8 eV), and the barrier for holes is within 0.1 eV of the median of 2 series of measurements (whose values span 0.8 eV). Nitrogen moves the valence edge, and this design may miss by another amount.", "quench_ps": 13.8, "partly_crystallised": false, "strongest_bragg_peak_of_the_cations": 0.247, "barriers_ev": {"electrons": 1.781, "holes": 1.526}, "r2scan_gap_at_one_k_point_ev": 2.043, "largest_force_left_ev_angstrom": 0.114, "structure_from_learned_potential": {"lattice_angstrom": [[9.567, 5.524, 0.0], [-9.567, 5.524, 0.0], [0.0, 0.0, 47.072]], "sites_fractional": [["Ga", 0.0061, 0.5114, 0.5936], ["Ga", 0.1692, 0.8434, 0.5939], ["Ga", 0.0012, 0.0061, 0.5946], ["Ga", 0.1689, 0.3395, 0.5948], ["Ga", 0.3366, 0.6809, 0.5969], ["Ga", 0.3364, 0.1773, 0.5978], ["Ga", 0.5078, 0.5111, 0.5965], ["Ga", 0.6666, 0.8401, 0.5968], ["Ga", 0.5065, 0.0132, 0.5963], ["Ga", 0.6675, 0.3406, 0.5953], ["Ga", 0.8349, 0.6768, 0.5961], ["Ga", 0.8369, 0.1769, 0.5959], ["N", 0.1716, 0.6762, 0.581], ["N", 0.3391, 0.0115, 0.5832], ["N", 0.1688, 0.1738, 0.5816], ["N", 0.3374, 0.5107, 0.5849], ["N", 0.5009, 0.8443, 0.5822], ["N", 0.503, 0.3424, 0.5821], ["N", 0.6695, 0.6749, 0.5814], ["N", 0.8343, 0.0089, 0.5831], ["N", 0.6715, 0.1763, 0.5821], ["N", 0.8357, 0.5079, 0.5835], ["N", 0.0006, 0.8399, 0.5811], ["N", 0.0027, 0.3412, 0.5818], ["Ga", 0.1681, 0.6681, 0.5402], ["Ga", 0.3348, 0.0021, 0.5413], ["Ga", 0.1674, 0.1672, 0.5407], ["Ga", 0.3347, 0.502, 0.5416], ["Ga", 0.5002, 0.8346, 0.5412], ["Ga", 0.4997, 0.3341, 0.5411], ["Ga", 0.6671, 0.6677, 0.5408], ["Ga", 0.8331, 0.0005, 0.5412], ["Ga", 0.6671, 0.1674, 0.5407], ["Ga", 0.8331, 0.5012, 0.5411], ["Ga", 0.9997, 0.8338, 0.5403], ["Ga", 0.9999, 0.3335, 0.5405], ["N", 0.0, 0.5, 0.5273], ["N", 0.1667, 0.8333, 0.5273], ["N", 0.0, 0.0, 0.5273], ["N", 0.1667, 0.3333, 0.5273], ["N", 0.3333, 0.6667, 0.5273], ["N", 0.3333, 0.1667, 0.5273], ["N", 0.5, 0.5, 0.5273], ["N", 0.6667, 0.8333, 0.5273], ["N", 0.5, 0.0, 0.5273], ["N", 0.6667, 0.3333, 0.5273], ["N", 0.8333, 0.6667, 0.5273], ["N", 0.8333, 0.1667, 0.5273], ["Ga", 0.0, 0.5, 0.4857], ["Ga", 0.1667, 0.8333, 0.4857], ["Ga", 0.0, 0.0, 0.4857], ["Ga", 0.1667, 0.3333, 0.4857], ["Ga", 0.3333, 0.6667, 0.4857], ["Ga", 0.3333, 0.1667, 0.4857], ["Ga", 0.5, 0.5, 0.4857], ["Ga", 0.6667, 0.8333, 0.4857], ["Ga", 0.5, 0.0, 0.4857], ["Ga", 0.6667, 0.3333, 0.4857], ["Ga", 0.8333, 0.6667, 0.4857], ["Ga", 0.8333, 0.1667, 0.4857], ["N", 0.1667, 0.6667, 0.4721], ["N", 0.3333, 1.0, 0.4721], ["N", 0.1667, 0.1667, 0.4721], ["N", 0.3333, 0.5, 0.4721], ["N", 0.5, 0.8333, 0.4721], ["N", 0.5, 0.3333, 0.4721], ["N", 0.6667, 0.6667, 0.4721], ["N", 0.8333, 1.0, 0.4721], ["N", 0.6667, 0.1667, 0.4721], ["N", 0.8333, 0.5, 0.4721], ["N", 0.0, 0.8333, 0.4721], ["N", 1.0, 0.3333, 0.4721], ["Ga", 0.1667, 0.6667, 0.4305], ["Ga", 0.3333, 1.0, 0.4305], ["Ga", 0.1667, 0.1667, 0.4305], ["Ga", 0.3333, 0.5, 0.4305], ["Ga", 0.5, 0.8333, 0.4305], ["Ga", 0.5, 0.3333, 0.4305], ["Ga", 0.6667, 0.6667, 0.4305], ["Ga", 0.8333, 1.0, 0.4305], ["Ga", 0.6667, 0.1667, 0.4305], ["Ga", 0.8333, 0.5, 0.4305], ["Ga", 0.0, 0.8333, 0.4305], ["Ga", 1.0, 0.3333, 0.4305], ["N", 0.0, 0.5, 0.4169], ["N", 0.1667, 0.8333, 0.4169], ["N", 0.0, 0.0, 0.4169], ["N", 0.1667, 0.3333, 0.4169], ["N", 0.3333, 0.6667, 0.4169], ["N", 0.3333, 0.1667, 0.4169], ["N", 0.5, 0.5, 0.4169], ["N", 0.6667, 0.8333, 0.4169], ["N", 0.5, 0.0, 0.4169], ["N", 0.6667, 0.3333, 0.4169], ["N", 0.8333, 0.6667, 0.4169], ["N", 0.8333, 0.1667, 0.4169], ["Ga", 0.0, 0.5, 0.3754], ["Ga", 0.1667, 0.8333, 0.3754], ["Ga", 0.0, 0.0, 0.3754], ["Ga", 0.1667, 0.3333, 0.3754], ["Ga", 0.3333, 0.6667, 0.3754], ["Ga", 0.3333, 0.1667, 0.3754], ["Ga", 0.5, 0.5, 0.3754], ["Ga", 0.6667, 0.8333, 0.3754], ["Ga", 0.5, 0.0, 0.3754], ["Ga", 0.6667, 0.3333, 0.3754], ["Ga", 0.8333, 0.6667, 0.3754], ["Ga", 0.8333, 0.1667, 0.3754], ["N", 0.1667, 0.6667, 0.3618], ["N", 0.3333, 1.0, 0.3618], ["N", 0.1667, 0.1667, 0.3618], ["N", 0.3333, 0.5, 0.3618], ["N", 0.5, 0.8333, 0.3618], ["N", 0.5, 0.3333, 0.3618], ["N", 0.6667, 0.6667, 0.3618], ["N", 0.8333, 1.0, 0.3618], ["N", 0.6667, 0.1667, 0.3618], ["N", 0.8333, 0.5, 0.3618], ["N", 0.0, 0.8333, 0.3618], ["N", 1.0, 0.3333, 0.3618], ["H", 0.3333, 1.0, 0.3401], ["H", 0.1667, 0.1667, 0.3401], ["H", 0.3333, 0.5, 0.3401], ["H", 0.5, 0.8333, 0.3401], ["H", 0.6667, 0.6667, 0.3401], ["H", 0.6667, 0.1667, 0.3401], ["H", 0.8333, 0.5, 0.3401], ["H", 0.0, 0.8333, 0.3401], ["H", 1.0, 0.3333, 0.3401], ["Ga", 0.0048, 0.4996, 0.9984], ["Ga", 0.1667, 0.8286, 0.9997], ["Ga", 0.9953, 0.9926, 0.0002], ["Ga", 0.1794, 0.3221, 0.9975], ["Ga", 0.334, 0.6569, 0.0016], ["Ga", 0.335, 0.1513, 0.0032], ["Ga", 0.5099, 0.4914, 0.0017], ["Ga", 0.6632, 0.8287, 0.0008], ["Ga", 0.4962, 0.9878, 0.9984], ["Ga", 0.6499, 0.3374, 0.9991], ["Ga", 0.8314, 0.6591, 0.998], ["Ga", 0.8309, 0.1644, 0.9955], ["N", 0.1685, 0.6623, 0.0139], ["N", 0.332, 0.9855, 0.0152], ["N", 0.1648, 0.1545, 0.0135], ["N", 0.3375, 0.4891, 0.0131], ["N", 0.4986, 0.8246, 0.0148], ["N", 0.4894, 0.3199, 0.0183], ["N", 0.6711, 0.6659, 0.0134], ["N", 0.8309, 0.9984, 0.0131], ["N", 0.6629, 0.1673, 0.0098], ["N", 0.8325, 0.4927, 0.0119], ["N", 0.9959, 0.8261, 0.0128], ["N", 0.0076, 0.3295, 0.0092], ["Ga", 0.1672, 0.6667, 0.0551], ["Ga", 0.3335, 0.9977, 0.0557], ["Ga", 0.1664, 0.1654, 0.0551], ["Ga", 0.3338, 0.4977, 0.0549], ["Ga", 0.5002, 0.8329, 0.0555], ["Ga", 0.4992, 0.3318, 0.0574], ["Ga", 0.6678, 0.6673, 0.0551], ["Ga", 0.833, 0.0003, 0.0546], ["Ga", 0.6659, 0.167, 0.0532], ["Ga", 0.833, 0.4988, 0.0543], ["Ga", 0.9992, 0.8321, 0.0546], ["Ga", 0.0011, 0.3325, 0.0534], ["N", 0.0, 0.5, 0.0688], ["N", 0.1667, 0.8333, 0.0688], ["N", 0.0, 0.0, 0.0688], ["N", 0.1667, 0.3333, 0.0688], ["N", 0.3333, 0.6667, 0.0688], ["N", 0.3333, 0.1667, 0.0688], ["N", 0.5, 0.5, 0.0688], ["N", 0.6667, 0.8333, 0.0688], ["N", 0.5, 0.0, 0.0688], ["N", 0.6667, 0.3333, 0.0688], ["N", 0.8333, 0.6667, 0.0688], ["N", 0.8333, 0.1667, 0.0688], ["Ga", 0.0, 0.5, 0.1103], ["Ga", 0.1667, 0.8333, 0.1103], ["Ga", 0.0, 0.0, 0.1103], ["Ga", 0.1667, 0.3333, 0.1103], ["Ga", 0.3333, 0.6667, 0.1103], ["Ga", 0.3333, 0.1667, 0.1103], ["Ga", 0.5, 0.5, 0.1103], ["Ga", 0.6667, 0.8333, 0.1103], ["Ga", 0.5, 0.0, 0.1103], ["Ga", 0.6667, 0.3333, 0.1103], ["Ga", 0.8333, 0.6667, 0.1103], ["Ga", 0.8333, 0.1667, 0.1103], ["N", 0.1667, 0.6667, 0.1239], ["N", 0.3333, 1.0, 0.1239], ["N", 0.1667, 0.1667, 0.1239], ["N", 0.3333, 0.5, 0.1239], ["N", 0.5, 0.8333, 0.1239], ["N", 0.5, 0.3333, 0.1239], ["N", 0.6667, 0.6667, 0.1239], ["N", 0.8333, 1.0, 0.1239], ["N", 0.6667, 0.1667, 0.1239], ["N", 0.8333, 0.5, 0.1239], ["N", 0.0, 0.8333, 0.1239], ["N", 1.0, 0.3333, 0.1239], ["Ga", 0.1667, 0.6667, 0.1655], ["Ga", 0.3333, 1.0, 0.1655], ["Ga", 0.1667, 0.1667, 0.1655], ["Ga", 0.3333, 0.5, 0.1655], ["Ga", 0.5, 0.8333, 0.1655], ["Ga", 0.5, 0.3333, 0.1655], ["Ga", 0.6667, 0.6667, 0.1655], ["Ga", 0.8333, 1.0, 0.1655], ["Ga", 0.6667, 0.1667, 0.1655], ["Ga", 0.8333, 0.5, 0.1655], ["Ga", 0.0, 0.8333, 0.1655], ["Ga", 1.0, 0.3333, 0.1655], ["N", 0.0, 0.5, 0.1791], ["N", 0.1667, 0.8333, 0.1791], ["N", 0.0, 0.0, 0.1791], ["N", 0.1667, 0.3333, 0.1791], ["N", 0.3333, 0.6667, 0.1791], ["N", 0.3333, 0.1667, 0.1791], ["N", 0.5, 0.5, 0.1791], ["N", 0.6667, 0.8333, 0.1791], ["N", 0.5, 0.0, 0.1791], ["N", 0.6667, 0.3333, 0.1791], ["N", 0.8333, 0.6667, 0.1791], ["N", 0.8333, 0.1667, 0.1791], ["Ga", 0.0, 0.5, 0.2207], ["Ga", 0.1667, 0.8333, 0.2207], ["Ga", 0.0, 0.0, 0.2207], ["Ga", 0.1667, 0.3333, 0.2207], ["Ga", 0.3333, 0.6667, 0.2207], ["Ga", 0.3333, 0.1667, 0.2207], ["Ga", 0.5, 0.5, 0.2207], ["Ga", 0.6667, 0.8333, 0.2207], ["Ga", 0.5, 0.0, 0.2207], ["Ga", 0.6667, 0.3333, 0.2207], ["Ga", 0.8333, 0.6667, 0.2207], ["Ga", 0.8333, 0.1667, 0.2207], ["N", 0.1667, 0.6667, 0.2343], ["N", 0.3333, 1.0, 0.2343], ["N", 0.1667, 0.1667, 0.2343], ["N", 0.3333, 0.5, 0.2343], ["N", 0.5, 0.8333, 0.2343], ["N", 0.5, 0.3333, 0.2343], ["N", 0.6667, 0.6667, 0.2343], ["N", 0.8333, 1.0, 0.2343], ["N", 0.6667, 0.1667, 0.2343], ["N", 0.8333, 0.5, 0.2343], ["N", 0.0, 0.8333, 0.2343], ["N", 1.0, 0.3333, 0.2343], ["H", 0.3333, 1.0, 0.256], ["H", 0.1667, 0.1667, 0.256], ["H", 0.3333, 0.5, 0.256], ["H", 0.5, 0.8333, 0.256], ["H", 0.6667, 0.6667, 0.256], ["H", 0.6667, 0.1667, 0.256], ["H", 0.8333, 0.5, 0.256], ["H", 0.0, 0.8333, 0.256], ["H", 1.0, 0.3333, 0.256], ["O", 0.208, 0.0546, 0.9195], ["Al", 0.5127, 0.5165, 0.6926], ["Al", 0.4722, 0.0235, 0.8757], ["Al", 0.1863, 0.2192, 0.7429], ["O", 0.0163, 0.6716, 0.9072], ["O", 0.0113, 0.1437, 0.8169], ["Mg", 0.3336, 0.978, 0.9404], ["Al", 0.986, 0.9751, 0.8277], ["Al", 0.01, 0.3632, 0.6482], ["O", 0.0256, 0.015, 0.6334], ["O", 0.2867, 0.2355, 0.8698], ["O", 0.3314, 0.8859, 0.8223], ["O", 0.164, 0.7504, 0.7858], ["O", 0.8218, 0.207, 0.7686], ["Al", 0.7695, 0.1139, 0.8498], ["Al", 0.9821, 0.7216, 0.7068], ["Al", 0.9913, 0.9041, 0.7594], ["O", 0.7422, 0.6175, 0.9048], ["O", 0.6536, 0.8385, 0.9608], ["Al", 0.1236, 0.1272, 0.9384], ["Al", 0.8551, 0.5432, 0.8936], ["O", 0.402, 0.7929, 0.8684], ["Al", 0.6536, 0.8559, 0.7023], ["O", 0.3314, 0.6522, 0.8212], ["O", 0.0249, 0.5282, 0.7391], ["O", 0.3825, 0.1451, 0.9656], ["O", 0.5264, 0.7127, 0.9153], ["O", 0.2398, 0.2843, 0.9583], ["Al", 0.0178, 0.6405, 0.7639], ["Al", 0.2408, 0.3561, 0.8539], ["O", 0.8464, 0.2616, 0.8266], ["Al", 0.7858, 0.6708, 0.7912], ["Al", 0.506, 0.8542, 0.6483], ["Al", 0.6665, 0.3546, 0.8464], ["N", 0.5003, 0.3497, 0.9162], ["Al", 0.6897, 0.7424, 0.9016], ["Al", 0.6811, 0.6934, 0.6497], ["O", 0.3889, 0.9695, 0.7234], ["O", 0.5049, 0.0677, 0.9127], ["O", 0.8112, 0.0199, 0.7039], ["O", 0.1504, 0.8424, 0.9607], ["O", 0.0411, 0.9947, 0.8647], ["O", 0.606, 0.3336, 0.8109], ["O", 0.2229, 0.3746, 0.7251], ["Al", 0.504, 0.3446, 0.6489], ["O", 0.3292, 0.2003, 0.7421], ["O", 0.8153, 0.976, 0.8497], ["Al", 0.2078, 0.0579, 0.8824], ["O", 0.0475, 0.5222, 0.6325], ["O", 0.637, 0.3105, 0.635], ["O", 0.8727, 0.5802, 0.7859], ["Al", 0.1147, 0.5623, 0.7076], ["Al", 0.2699, 0.9455, 0.7934], ["Al", 0.2027, 0.7024, 0.8191], ["Al", 0.1621, 0.172, 0.6462], ["N", 0.6344, 0.8147, 0.6351], ["N", 0.09, 0.68, 0.6848], ["Al", 0.1921, 0.5798, 0.9395], ["O", 0.5605, 0.8277, 0.7357], ["Mg", 0.2022, 0.7469, 0.884], ["Al", 0.9169, 0.0351, 0.884], ["O", 0.6192, 0.7238, 0.8664], ["Al", 0.4183, 0.8347, 0.7178], ["N", 0.3137, 0.364, 0.8171], ["Al", 0.4478, 0.3836, 0.8829], ["N", 0.3349, 0.2118, 0.6366], ["O", 0.047, 0.5607, 0.9602], ["O", 0.0706, 0.4095, 0.6838], ["O", 0.1269, 0.3094, 0.6345], ["O", 0.5523, 0.0291, 0.6366], ["O", 0.3384, 0.6228, 0.9628], ["Al", 0.684, 0.3709, 0.7077], ["O", 0.7592, 0.402, 0.9185], ["O", 0.854, 0.1673, 0.8833], ["O", 0.0357, 0.7864, 0.7421], ["O", 0.5862, 0.0161, 0.8485], ["O", 0.9678, 0.8633, 0.6909], ["O", 0.3721, 0.583, 0.771], ["Al", 0.6876, 0.5037, 0.9372], ["O", 0.9803, 0.0065, 0.96], ["N", 0.7912, 0.7743, 0.7589], ["O", 0.3309, 0.7286, 0.6365], ["O", 0.8403, 0.4553, 0.8604], ["Al", 0.4293, 0.1196, 0.7424], ["O", 0.8436, 0.2298, 0.636], ["O", 0.0488, 0.1645, 0.9083], ["O", 0.2884, 0.9603, 0.8741], ["Al", 0.1946, 0.3547, 0.6888], ["O", 0.0826, 0.4381, 0.8058], ["Al", 0.0153, 0.6927, 0.945], ["O", 0.8486, 0.8027, 0.8196], ["Al", 0.9602, 0.2558, 0.7938], ["O", 0.1087, 0.17, 0.6827], ["Al", 0.6996, 0.803, 0.8342], ["Al", 0.4148, 0.3042, 0.9508], ["Al", 0.3572, 0.5435, 0.7361], ["Al", 0.1762, 0.1924, 0.8002], ["O", 0.8448, 0.645, 0.9574], ["Al", 0.971, 0.0183, 0.7012], ["Al", 0.0198, 0.3015, 0.897], ["O", 0.5586, 0.3847, 0.6855], ["Mg", 0.7709, 0.1696, 0.7268], ["Al", 0.4639, 0.7828, 0.9441], ["N", 0.6637, 0.7001, 0.6897], ["O", 0.097, 0.6221, 0.8482], ["Mg", 0.5779, 0.7447, 0.774], ["O", 0.0377, 0.0504, 0.7363], ["O", 0.8329, 0.7036, 0.6348], ["O", 0.7966, 0.5623, 0.715], ["O", 0.7304, 0.2577, 0.6883], ["Al", 0.4456, 0.6728, 0.8815], ["O", 0.4521, 0.9176, 0.9624], ["O", 0.2976, 0.7397, 0.9209], ["Al", 0.8125, 0.981, 0.9473], ["O", 0.3679, 0.491, 0.8763], ["Mg", 0.0051, 0.8467, 0.651], ["O", 0.3574, 0.4576, 0.6756], ["O", 0.145, 0.8222, 0.6321], ["O", 0.087, 0.3617, 0.8611], ["O", 0.8248, 0.1374, 0.9571], ["O", 0.5673, 0.4407, 0.8541], ["O", 0.5814, 0.2191, 0.8708], ["Al", 0.9925, 0.4359, 0.841], ["Al", 0.1588, 0.6911, 0.6496], ["N", 0.1241, 0.9988, 0.795], ["O", 0.5574, 0.5167, 0.6354], ["Al", 0.2706, 0.4979, 0.8004], ["Mg", 0.6546, 0.2339, 0.7814], ["O", 0.1255, 0.2681, 0.773], ["O", 0.5165, 0.8701, 0.6851], ["O", 0.5983, 0.8398, 0.8112], ["O", 0.4306, 0.0717, 0.7783], ["Al", 0.5935, 0.2506, 0.9085], ["Al", 0.6827, 0.1955, 0.6525], ["Al", 0.7113, 0.6579, 0.7274], ["N", 0.5789, 0.4366, 0.9693], ["Al", 0.5113, 0.4282, 0.8175], ["O", 0.6184, 0.2553, 0.7381], ["O", 0.2998, 0.6466, 0.7167], ["O", 0.8127, 0.9149, 0.911], ["Al", 0.4644, 0.8455, 0.8316], ["O", 0.6097, 0.5951, 0.8025], ["O", 0.5179, 0.5399, 0.7303], ["O", 0.1101, 0.4463, 0.9162]]}, "structure_after_r2scan": {"lattice_angstrom": [[9.567, 5.524, 0.0], [-9.567, 5.524, 0.0], [0.0, 0.0, 47.072]], "sites_fractional": [["Ga", 0.0051, 0.5102, 0.5939], ["Ga", 0.1677, 0.8416, 0.5942], ["Ga", 0.0007, 0.0052, 0.595], ["Ga", 0.1673, 0.3383, 0.5952], ["Ga", 0.3347, 0.6792, 0.5971], ["Ga", 0.3345, 0.1758, 0.5983], ["Ga", 0.5068, 0.5098, 0.5969], ["Ga", 0.6654, 0.8386, 0.5974], ["Ga", 0.5053, 0.0115, 0.5965], ["Ga", 0.6662, 0.3391, 0.5956], ["Ga", 0.8337, 0.676, 0.5965], ["Ga", 0.8358, 0.1759, 0.5962], ["N", 0.1702, 0.6748, 0.5812], ["N", 0.3379, 0.01, 0.5835], ["N", 0.1679, 0.1732, 0.5818], ["N", 0.3362, 0.5093, 0.5851], ["N", 0.4997, 0.8427, 0.5824], ["N", 0.5019, 0.3411, 0.5823], ["N", 0.6684, 0.6738, 0.5817], ["N", 0.8336, 0.0081, 0.5834], ["N", 0.6706, 0.1751, 0.5823], ["N", 0.8346, 0.507, 0.5837], ["N", 0.9996, 0.8389, 0.5814], ["N", 0.0016, 0.3403, 0.582], ["Ga", 0.168, 0.668, 0.5403], ["Ga", 0.3347, 0.002, 0.5415], ["Ga", 0.1673, 0.1672, 0.5409], ["Ga", 0.3344, 0.5018, 0.5418], ["Ga", 0.5001, 0.8346, 0.5413], ["Ga", 0.4996, 0.3341, 0.5412], ["Ga", 0.6669, 0.6676, 0.541], ["Ga", 0.833, 0.0006, 0.5415], ["Ga", 0.667, 0.1674, 0.5408], ["Ga", 0.833, 0.5012, 0.5413], ["Ga", 0.9994, 0.8336, 0.5405], ["Ga", 1.0, 0.3335, 0.5406], ["N", 0.0, 0.5, 0.5273], ["N", 0.1667, 0.8333, 0.5273], ["N", 0.0, 0.0, 0.5273], ["N", 0.1667, 0.3333, 0.5273], ["N", 0.3333, 0.6667, 0.5273], ["N", 0.3333, 0.1667, 0.5273], ["N", 0.5, 0.5, 0.5273], ["N", 0.6667, 0.8333, 0.5273], ["N", 0.5, 0.0, 0.5273], ["N", 0.6667, 0.3333, 0.5273], ["N", 0.8333, 0.6667, 0.5273], ["N", 0.8333, 0.1667, 0.5273], ["Ga", 0.0, 0.5, 0.4857], ["Ga", 0.1667, 0.8333, 0.4857], ["Ga", 0.0, 0.0, 0.4857], ["Ga", 0.1667, 0.3333, 0.4857], ["Ga", 0.3333, 0.6667, 0.4857], ["Ga", 0.3333, 0.1667, 0.4857], ["Ga", 0.5, 0.5, 0.4857], ["Ga", 0.6667, 0.8333, 0.4857], ["Ga", 0.5, 0.0, 0.4857], ["Ga", 0.6667, 0.3333, 0.4857], ["Ga", 0.8333, 0.6667, 0.4857], ["Ga", 0.8333, 0.1667, 0.4857], ["N", 0.1667, 0.6667, 0.4721], ["N", 0.3333, 1.0, 0.4721], ["N", 0.1667, 0.1667, 0.4721], ["N", 0.3333, 0.5, 0.4721], ["N", 0.5, 0.8333, 0.4721], ["N", 0.5, 0.3333, 0.4721], ["N", 0.6667, 0.6667, 0.4721], ["N", 0.8333, 1.0, 0.4721], ["N", 0.6667, 0.1667, 0.4721], ["N", 0.8333, 0.5, 0.4721], ["N", 0.0, 0.8333, 0.4721], ["N", 1.0, 0.3333, 0.4721], ["Ga", 0.1667, 0.6667, 0.4305], ["Ga", 0.3333, 1.0, 0.4305], ["Ga", 0.1667, 0.1667, 0.4305], ["Ga", 0.3333, 0.5, 0.4305], ["Ga", 0.5, 0.8333, 0.4305], ["Ga", 0.5, 0.3333, 0.4305], ["Ga", 0.6667, 0.6667, 0.4305], ["Ga", 0.8333, 1.0, 0.4305], ["Ga", 0.6667, 0.1667, 0.4305], ["Ga", 0.8333, 0.5, 0.4305], ["Ga", 0.0, 0.8333, 0.4305], ["Ga", 1.0, 0.3333, 0.4305], ["N", 0.0, 0.5, 0.4169], ["N", 0.1667, 0.8333, 0.4169], ["N", 0.0, 0.0, 0.4169], ["N", 0.1667, 0.3333, 0.4169], ["N", 0.3333, 0.6667, 0.4169], ["N", 0.3333, 0.1667, 0.4169], ["N", 0.5, 0.5, 0.4169], ["N", 0.6667, 0.8333, 0.4169], ["N", 0.5, 0.0, 0.4169], ["N", 0.6667, 0.3333, 0.4169], ["N", 0.8333, 0.6667, 0.4169], ["N", 0.8333, 0.1667, 0.4169], ["Ga", 0.0, 0.5, 0.3754], ["Ga", 0.1667, 0.8333, 0.3754], ["Ga", 0.0, 0.0, 0.3754], ["Ga", 0.1667, 0.3333, 0.3754], ["Ga", 0.3333, 0.6667, 0.3754], ["Ga", 0.3333, 0.1667, 0.3754], ["Ga", 0.5, 0.5, 0.3754], ["Ga", 0.6667, 0.8333, 0.3754], ["Ga", 0.5, 0.0, 0.3754], ["Ga", 0.6667, 0.3333, 0.3754], ["Ga", 0.8333, 0.6667, 0.3754], ["Ga", 0.8333, 0.1667, 0.3754], ["N", 0.1667, 0.6667, 0.3618], ["N", 0.3333, 1.0, 0.3618], ["N", 0.1667, 0.1667, 0.3618], ["N", 0.3333, 0.5, 0.3618], ["N", 0.5, 0.8333, 0.3618], ["N", 0.5, 0.3333, 0.3618], ["N", 0.6667, 0.6667, 0.3618], ["N", 0.8333, 1.0, 0.3618], ["N", 0.6667, 0.1667, 0.3618], ["N", 0.8333, 0.5, 0.3618], ["N", 0.0, 0.8333, 0.3618], ["N", 1.0, 0.3333, 0.3618], ["H", 0.3333, 1.0, 0.3401], ["H", 0.1667, 0.1667, 0.3401], ["H", 0.3333, 0.5, 0.3401], ["H", 0.5, 0.8333, 0.3401], ["H", 0.6667, 0.6667, 0.3401], ["H", 0.6667, 0.1667, 0.3401], ["H", 0.8333, 0.5, 0.3401], ["H", 0.0, 0.8333, 0.3401], ["H", 1.0, 0.3333, 0.3401], ["Ga", 0.0025, 0.4992, 0.9982], ["Ga", 0.1662, 0.828, 0.999], ["Ga", 0.9956, 0.9933, 0.0005], ["Ga", 0.1777, 0.3217, 0.9975], ["Ga", 0.3303, 0.6558, 0.0019], ["Ga", 0.3348, 0.1519, 0.0038], ["Ga", 0.5093, 0.4912, 0.0021], ["Ga", 0.6664, 0.8293, 0.003], ["Ga", 0.495, 0.9878, 0.9979], ["Ga", 0.6489, 0.3378, 0.9989], ["Ga", 0.8305, 0.6587, 0.998], ["Ga", 0.829, 0.1626, 0.9956], ["N", 0.1664, 0.662, 0.0139], ["N", 0.3313, 0.9844, 0.0149], ["N", 0.1648, 0.1548, 0.0138], ["N", 0.3367, 0.4899, 0.013], ["N", 0.4978, 0.8245, 0.0146], ["N", 0.489, 0.3202, 0.0186], ["N", 0.671, 0.6646, 0.0141], ["N", 0.8323, 0.9996, 0.0139], ["N", 0.6613, 0.1666, 0.0097], ["N", 0.8317, 0.4927, 0.0121], ["N", 0.9964, 0.8261, 0.0125], ["N", 0.006, 0.3293, 0.0091], ["Ga", 0.1665, 0.6668, 0.0551], ["Ga", 0.3333, 0.9973, 0.0556], ["Ga", 0.1665, 0.1656, 0.0552], ["Ga", 0.3336, 0.4978, 0.0549], ["Ga", 0.4995, 0.833, 0.0555], ["Ga", 0.4994, 0.332, 0.0577], ["Ga", 0.6681, 0.6667, 0.0555], ["Ga", 0.8337, 0.001, 0.0551], ["Ga", 0.6655, 0.167, 0.0531], ["Ga", 0.8331, 0.4989, 0.0542], ["Ga", 0.9994, 0.8321, 0.0545], ["Ga", 0.0008, 0.3326, 0.0532], ["N", 0.0, 0.5, 0.0688], ["N", 0.1667, 0.8333, 0.0688], ["N", 0.0, 0.0, 0.0688], ["N", 0.1667, 0.3333, 0.0688], ["N", 0.3333, 0.6667, 0.0688], ["N", 0.3333, 0.1667, 0.0688], ["N", 0.5, 0.5, 0.0688], ["N", 0.6667, 0.8333, 0.0688], ["N", 0.5, 0.0, 0.0688], ["N", 0.6667, 0.3333, 0.0688], ["N", 0.8333, 0.6667, 0.0688], ["N", 0.8333, 0.1667, 0.0688], ["Ga", 0.0, 0.5, 0.1103], ["Ga", 0.1667, 0.8333, 0.1103], ["Ga", 0.0, 0.0, 0.1103], ["Ga", 0.1667, 0.3333, 0.1103], ["Ga", 0.3333, 0.6667, 0.1103], ["Ga", 0.3333, 0.1667, 0.1103], ["Ga", 0.5, 0.5, 0.1103], ["Ga", 0.6667, 0.8333, 0.1103], ["Ga", 0.5, 0.0, 0.1103], ["Ga", 0.6667, 0.3333, 0.1103], ["Ga", 0.8333, 0.6667, 0.1103], ["Ga", 0.8333, 0.1667, 0.1103], ["N", 0.1667, 0.6667, 0.1239], ["N", 0.3333, 1.0, 0.1239], ["N", 0.1667, 0.1667, 0.1239], ["N", 0.3333, 0.5, 0.1239], ["N", 0.5, 0.8333, 0.1239], ["N", 0.5, 0.3333, 0.1239], ["N", 0.6667, 0.6667, 0.1239], ["N", 0.8333, 1.0, 0.1239], ["N", 0.6667, 0.1667, 0.1239], ["N", 0.8333, 0.5, 0.1239], ["N", 0.0, 0.8333, 0.1239], ["N", 1.0, 0.3333, 0.1239], ["Ga", 0.1667, 0.6667, 0.1655], ["Ga", 0.3333, 1.0, 0.1655], ["Ga", 0.1667, 0.1667, 0.1655], ["Ga", 0.3333, 0.5, 0.1655], ["Ga", 0.5, 0.8333, 0.1655], ["Ga", 0.5, 0.3333, 0.1655], ["Ga", 0.6667, 0.6667, 0.1655], ["Ga", 0.8333, 1.0, 0.1655], ["Ga", 0.6667, 0.1667, 0.1655], ["Ga", 0.8333, 0.5, 0.1655], ["Ga", 0.0, 0.8333, 0.1655], ["Ga", 1.0, 0.3333, 0.1655], ["N", 0.0, 0.5, 0.1791], ["N", 0.1667, 0.8333, 0.1791], ["N", 0.0, 0.0, 0.1791], ["N", 0.1667, 0.3333, 0.1791], ["N", 0.3333, 0.6667, 0.1791], ["N", 0.3333, 0.1667, 0.1791], ["N", 0.5, 0.5, 0.1791], ["N", 0.6667, 0.8333, 0.1791], ["N", 0.5, 0.0, 0.1791], ["N", 0.6667, 0.3333, 0.1791], ["N", 0.8333, 0.6667, 0.1791], ["N", 0.8333, 0.1667, 0.1791], ["Ga", 0.0, 0.5, 0.2207], ["Ga", 0.1667, 0.8333, 0.2207], ["Ga", 0.0, 0.0, 0.2207], ["Ga", 0.1667, 0.3333, 0.2207], ["Ga", 0.3333, 0.6667, 0.2207], ["Ga", 0.3333, 0.1667, 0.2207], ["Ga", 0.5, 0.5, 0.2207], ["Ga", 0.6667, 0.8333, 0.2207], ["Ga", 0.5, 0.0, 0.2207], ["Ga", 0.6667, 0.3333, 0.2207], ["Ga", 0.8333, 0.6667, 0.2207], ["Ga", 0.8333, 0.1667, 0.2207], ["N", 0.1667, 0.6667, 0.2343], ["N", 0.3333, 1.0, 0.2343], ["N", 0.1667, 0.1667, 0.2343], ["N", 0.3333, 0.5, 0.2343], ["N", 0.5, 0.8333, 0.2343], ["N", 0.5, 0.3333, 0.2343], ["N", 0.6667, 0.6667, 0.2343], ["N", 0.8333, 1.0, 0.2343], ["N", 0.6667, 0.1667, 0.2343], ["N", 0.8333, 0.5, 0.2343], ["N", 0.0, 0.8333, 0.2343], ["N", 1.0, 0.3333, 0.2343], ["H", 0.3333, 1.0, 0.256], ["H", 0.1667, 0.1667, 0.256], ["H", 0.3333, 0.5, 0.256], ["H", 0.5, 0.8333, 0.256], ["H", 0.6667, 0.6667, 0.256], ["H", 0.6667, 0.1667, 0.256], ["H", 0.8333, 0.5, 0.256], ["H", 0.0, 0.8333, 0.256], ["H", 1.0, 0.3333, 0.256], ["O", 0.2102, 0.064, 0.9207], ["Al", 0.5056, 0.5126, 0.693], ["Al", 0.4624, 0.0183, 0.8754], ["Al", 0.1761, 0.2135, 0.7443], ["O", 0.0059, 0.6722, 0.907], ["O", 0.0022, 0.1461, 0.8185], ["Mg", 0.3353, 0.9902, 0.9405], ["Al", 0.9711, 0.9736, 0.8288], ["Al", 0.0069, 0.361, 0.6487], ["O", 0.0249, 0.0135, 0.6338], ["O", 0.2756, 0.2432, 0.872], ["O", 0.3237, 0.8878, 0.8225], ["O", 0.156, 0.7517, 0.7857], ["O", 0.8122, 0.2069, 0.7697], ["Al", 0.7629, 0.1103, 0.8491], ["Al", 0.9761, 0.7196, 0.7073], ["Al", 0.9804, 0.9023, 0.7603], ["O", 0.7316, 0.6187, 0.9051], ["O", 0.6591, 0.8326, 0.9631], ["Al", 0.1188, 0.1315, 0.9385], ["Al", 0.8435, 0.5461, 0.8933], ["O", 0.4024, 0.8142, 0.8695], ["Al", 0.6465, 0.8526, 0.7023], ["O", 0.3238, 0.6552, 0.8227], ["O", 0.0187, 0.5289, 0.7396], ["O", 0.3879, 0.1492, 0.9667], ["O", 0.5214, 0.7212, 0.9172], ["O", 0.238, 0.2836, 0.9594], ["Al", 0.0088, 0.64, 0.7643], ["Al", 0.2307, 0.3655, 0.8563], ["O", 0.842, 0.2642, 0.8274], ["Al", 0.7768, 0.6689, 0.7922], ["Al", 0.502, 0.8518, 0.6484], ["Al", 0.654, 0.3549, 0.8469], ["N", 0.4959, 0.354, 0.917], ["Al", 0.6727, 0.7391, 0.8997], ["Al", 0.6776, 0.6914, 0.6503], ["O", 0.3822, 0.9657, 0.7239], ["O", 0.4976, 0.0688, 0.9127], ["O", 0.8034, 0.0168, 0.7043], ["O", 0.1541, 0.8412, 0.9597], ["O", 0.0331, 0.9925, 0.8654], ["O", 0.5931, 0.338, 0.8115], ["O", 0.2139, 0.3699, 0.7265], ["Al", 0.5017, 0.3423, 0.6491], ["O", 0.3181, 0.194, 0.7413], ["O", 0.8058, 0.9695, 0.8493], ["Al", 0.2003, 0.0641, 0.8833], ["O", 0.0445, 0.5198, 0.6331], ["O", 0.6351, 0.3087, 0.6353], ["O", 0.863, 0.5781, 0.7862], ["Al", 0.1089, 0.5604, 0.7082], ["Al", 0.261, 0.948, 0.7939], ["Al", 0.1957, 0.705, 0.8188], ["Al", 0.1595, 0.171, 0.6469], ["N", 0.632, 0.8134, 0.6357], ["N", 0.0867, 0.6802, 0.6854], ["Al", 0.18, 0.5586, 0.9392], ["O", 0.5553, 0.8302, 0.7358], ["Mg", 0.1832, 0.7504, 0.8815], ["Al", 0.9033, 0.0259, 0.8837], ["O", 0.6027, 0.7219, 0.8661], ["Al", 0.4101, 0.8304, 0.7179], ["N", 0.3032, 0.3683, 0.8193], ["Al", 0.4381, 0.392, 0.8846], ["N", 0.3321, 0.2101, 0.6371], ["O", 0.0464, 0.5644, 0.9603], ["O", 0.065, 0.4069, 0.6845], ["O", 0.1226, 0.3065, 0.6348], ["O", 0.549, 0.0269, 0.6368], ["O", 0.3338, 0.6295, 0.9624], ["Al", 0.6784, 0.3679, 0.7079], ["O", 0.7521, 0.4037, 0.9183], ["O", 0.842, 0.159, 0.8833], ["O", 0.0254, 0.7853, 0.7427], ["O", 0.5815, 0.024, 0.847], ["O", 0.9614, 0.8613, 0.6914], ["O", 0.3675, 0.5826, 0.7721], ["Al", 0.6807, 0.5046, 0.937], ["O", 0.9797, 0.0069, 0.9605], ["N", 0.7796, 0.7702, 0.7596], ["O", 0.3274, 0.7262, 0.6366], ["O", 0.8292, 0.4573, 0.8605], ["Al", 0.4202, 0.1163, 0.7423], ["O", 0.8409, 0.2276, 0.6363], ["O", 0.0339, 0.1508, 0.9084], ["O", 0.2782, 0.9642, 0.8751], ["Al", 0.1876, 0.3509, 0.6902], ["O", 0.0768, 0.4403, 0.8069], ["Al", 0.0117, 0.6927, 0.9446], ["O", 0.8422, 0.8001, 0.82], ["Al", 0.952, 0.2581, 0.7948], ["O", 0.1022, 0.1672, 0.6833], ["Al", 0.6817, 0.7863, 0.8334], ["Al", 0.4119, 0.3042, 0.9513], ["Al", 0.3493, 0.5381, 0.7372], ["Al", 0.1663, 0.1941, 0.8022], ["O", 0.8424, 0.6455, 0.9577], ["Al", 0.9637, 0.0159, 0.7016], ["Al", 0.0021, 0.2892, 0.899], ["O", 0.5531, 0.3818, 0.6858], ["Mg", 0.7585, 0.1624, 0.7283], ["Al", 0.4862, 0.7844, 0.9491], ["N", 0.6564, 0.6961, 0.6904], ["O", 0.0852, 0.6261, 0.8474], ["Mg", 0.5733, 0.7527, 0.7738], ["O", 0.0257, 0.0474, 0.7371], ["O", 0.8299, 0.7027, 0.6353], ["O", 0.7902, 0.5591, 0.7156], ["O", 0.7233, 0.2534, 0.6886], ["Al", 0.3985, 0.6744, 0.8887], ["O", 0.4518, 0.9151, 0.9613], ["O", 0.2618, 0.6726, 0.9107], ["Al", 0.8125, 0.9762, 0.947], ["O", 0.3555, 0.4981, 0.8796], ["Mg", 0.0031, 0.8448, 0.6516], ["O", 0.3493, 0.4528, 0.6766], ["O", 0.1404, 0.8181, 0.6323], ["O", 0.0767, 0.3721, 0.8647], ["O", 0.8135, 0.1257, 0.9578], ["O", 0.5563, 0.4415, 0.8558], ["O", 0.5694, 0.2184, 0.8707], ["Al", 0.9821, 0.4385, 0.8418], ["Al", 0.1552, 0.6887, 0.6501], ["N", 0.115, 0.0008, 0.7959], ["O", 0.5543, 0.5146, 0.6359], ["Al", 0.2649, 0.5022, 0.8017], ["Mg", 0.6414, 0.2348, 0.7821], ["O", 0.1169, 0.2656, 0.7742], ["O", 0.5079, 0.8645, 0.6853], ["O", 0.5906, 0.8417, 0.811], ["O", 0.4223, 0.0733, 0.7786], ["Al", 0.5854, 0.2517, 0.9079], ["Al", 0.6797, 0.193, 0.6527], ["Al", 0.7037, 0.6537, 0.7281], ["N", 0.578, 0.4371, 0.9699], ["Al", 0.5001, 0.433, 0.8197], ["O", 0.6097, 0.2516, 0.7381], ["O", 0.2933, 0.642, 0.7177], ["O", 0.8009, 0.9077, 0.9112], ["Al", 0.4603, 0.849, 0.8322], ["O", 0.605, 0.6039, 0.8065], ["O", 0.51, 0.5352, 0.7309], ["O", 0.0815, 0.3956, 0.9263]]}, "definitions": "The barrier for holes is the channel's valence edge less the insulator's, and that for electrons is the insulator's conduction edge less the channel's. By our own rule, the glass's valence edge passes over one filled level for every 20 anions, which in oxides usually puts it 0.2 to 0.7 eV under the highest, and with nitrogen can put it further. Its conduction edge passes over up to as many empty levels that are spread over fewer than ten atoms.", "run_times": ["r²SCAN and HSE06 on the channel's crystal (4 atoms): 11 s on 16 vCPUs (Intel Xeon).", "melt, quench and vibrations of the glass with PET-MAD, 6 runs (124 atoms): 2,934 to 4,886 s each on 4 vCPUs (AMD EPYC).", "r²SCAN relaxation of the glass in the DFT code, 6 runs (124 atoms): 130 to 419 s each on 16 vCPUs (Intel Xeon).", "levels of the glass in the DFT code, once with HSE06 and twice with dielectric-dependent PBE0, 6 runs (124 atoms): 230 to 488 s each on 16 vCPUs (Intel Xeon).", "melt and quench of the insulator on the channel with PET-MAD, 10 runs (312 atoms): 1,017 to 2,799 s each on 16 vCPUs (AMD EPYC, Intel Xeon).", "r²SCAN relaxation of the stack in the DFT code, 10 runs (402 atoms): 338 to 903 s each on 16 vCPUs (Intel Xeon)."]}